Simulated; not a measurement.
{"formula": "SrAg(SeO3)2", "space_group": "C2/c", "property": "effective masses", "method": {"name": "r²SCAN without spin–orbit coupling or phonons, as the bare bands' conductivity masses, averaged over each edge's carriers at 300 K", "program": "The DFT code and BoltzTraP2 26.3.1", "known_error": "We have no test on magnets or on bands as narrow as its electrons' and holes', whose masses depend strongly on the functional, and whose real carriers often hop as small polarons."}, "notes": ["A carrier's mass is the harmonic mean over directions.", "The distance to the next band is the least at one k-point, among the states within 0.1 eV of the edge.", "The masses are averaged over magnetic domains.", "The moments are held in their order, which a real crystal may have lost at 300 K. Another order, even of nearly the same energy, can halve or double a heavy mass.", "Values are capped at 50 mₑ. A heavier mass is only rough, and the interpolation's noise can make it far too light.", "The remaining notes are on the crystal's structure and ground state.", "r²SCAN can choose the wrong magnetic order, or give one to a crystal that really has none."], "caution": "Some of these results are doubtful; see the notes after them.", "values": {"electron_mass_mₑ": 11, "electron_masses_by_direction_mₑ": {"along b": 3.9, "at 9° from the normal to the bc plane": "over 50", "at 9° from c": "over 50"}, "electron_density_of_states_mass_mₑ": 12, "effective_density_of_conduction_states_at_300_K_per_cm3": 1e+21, "distance_to_the_next_conduction_band_of_its_spin_eV": 0.0, "hole_mass_mₑ": "over 50", "hole_masses_by_direction_mₑ": {"along b": 29, "at 4° from the normal to the bc plane": "over 50", "at 4° from c": "over 50"}, "hole_density_of_states_mass_mₑ": 18, "effective_density_of_valence_states_at_300_K_per_cm3": 1.9e+21, "distance_to_the_next_valence_band_of_its_spin_eV": 0.0}, "structure": {"cell": {"a": 7.961, "b": 5.351, "c": 15.417, "beta": 90.88}, "sites": [["Ag", "4a", 0, 0, 0], ["Sr", "4e", 0, 0.0598, 0.25], ["Se", "8f", 0.1372, 0.4977, 0.1019], ["O", "8f", 0.0367, 0.2206, 0.614], ["O", "8f", 0.0336, 0.299, 0.4087], ["O", "8f", 0.1964, 0.4362, 0.204]], "relaxed_in": "r²SCAN", "starting_structure": "a calculated one from the Open Quantum Materials Database"}, "ground_state": {"method": "r²SCAN", "program": "dft", "energy_above_hull_meV_per_atom": 58, "magnetic_order": "antiferromagnetic"}, "notes_on_the_results": {"notes": ["Electrons: 3.94 mₑ along b, 64 at 9° from the normal to the bc plane and 300 at 9° from c, with a harmonic mean of 11.0. Their density-of-states mass, with all bands and valleys, is 11.6 mₑ. At the edge's own wavevector, the next band of its spin lies 0.02 eV higher. Among the states within 0.1 eV of the edge, that vertical distance falls to zero.", "Holes: 28.7 mₑ along b, 58 at 4° from the normal to the bc plane and 190 at 4° from c, with a harmonic mean of 52. Their density-of-states mass, with all bands and valleys, is 17.8 mₑ. At the edge's own wavevector, the next band of its spin lies 0.01 eV lower. Among the states within 0.1 eV of the edge, that vertical distance falls to zero.", "The gap of these bands, 0.91 eV, is well under HSE06's, 2.23, so their edges may be other states than the real ones, or have other shapes.", "The magnetic cell is twice as large as the crystal's primitive cell. That folds the bands, so the next band can be the same one, brought from another wavevector.", "The remaining notes are on the crystal's structure and ground state.", "Without a U, the gap in r²SCAN of a compound with moments on an open d shell can be several times too narrow."]}, "run_times": {"this_property": ["r²SCAN single point with band energies, 5 runs (40 atoms, 64 k-points, spin-polarised): from 50 s (bands at 1 k-point) to 3.6 min (bands at 320 k-points) on 16 vCPUs (AMD EPYC), summing to 13 min.", "BoltzTraP2, band interpolation and Boltzmann transport (40 atoms, 8 bands, 273 irreducible k-points): 5 s on 4 vCPUs (AMD EPYC).", "Together these used 3.5 vCPU-hours."]}}